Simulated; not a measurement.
{"formula": "Ag2GeSe2S", "space_group": "Cmc2_1", "property": "a calculation that gave no result", "of": {"calculation": "band gap's change with temperature"}, "method": {"name": "the non-adiabatic theory of Allen, Heine and Cardona, with r²SCAN's electrons and harmonic phonons from displaced atoms in a supercell", "program": "VASP 6.6.1, and our DFT code for the ground state and the response to a field"}, "notes": ["The remaining notes are on the crystal's structure and ground state.", "r²SCAN+rVV10 puts Cu's and Ag's filled d levels too high, so such a compound's gap is typically 0.6 to 1.1 eV too narrow, and can close."], "structure": {"cell": {"a": 12.096, "b": 7.22, "c": 6.564}, "sites": [["Ag", "8b", 0.1376, 0.1498, 0], ["Ge", "4a", 0, 0.3439, 0.475], ["Se", "8b", 0.1633, 0.1955, 0.3924], ["S", "4a", 0, 0.3657, 0.8344]], "relaxed_in": "r²SCAN+rVV10", "starting_structure": "a calculated one from the Alexandria database"}, "ground_state": {"method": "r²SCAN+rVV10", "program": "our DFT code", "energy_above_hull_meV_per_atom": 31, "magnetic_order": "none"}, "notes_on_the_results": {"notes": ["In r²SCAN it has an imaginary phonon, of 1i meV, away from Γ, so there are no harmonic vibrations to average over. So soft a mode depends on the functional and the meshes, and needn't mean that the crystal distorts. That phonon's wave vector is (0.5, 0.5, 0.25), in the reciprocal axes of the cell that is given.", "The vibrations are calculated without rVV10, in the cell that was relaxed with it, so this may come from the calculation and not from the crystal."]}, "run_times": {"this_calculation": ["Our DFT code, r²SCAN single point (12 atoms, 120 k-points): 29 s on 4 vCPUs (AMD EPYC).", "Our DFT code, r²SCAN DFPT permittivity and Born charges with their ground state (12 atoms, 120 k-points, further k-points of its own for the field's response): 2.2 min on 16 vCPUs (AMD EPYC).", "The learned potential PET-OMAD, relaxation, and quasi-harmonic phonons in supercells (12-atom unit cell): 1.8 min on 4 vCPUs (AMD EPYC)."]}}